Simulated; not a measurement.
{"formula": "CaIrAl6", "space_group": "P4/mmm", "property": "plasma frequency and Fermi velocity", "method": {"name": "r²SCAN", "program": "The DFT code and BoltzTraP2 26.3.1", "known_error": "In our tests on 28 metals, its plasma frequencies missed the measured ones by 13% in the median and were mostly too high, most of all in the magnets Fe and FeSn, at 1.7 and 2.6 times the measured."}, "notes": ["BoltzTraP2 interpolated the bands from 846 irreducible k-points. The sums over the Fermi surface are at 300 K, without spin–orbit coupling. The plasma frequency is Drude's, unscreened. All electrons are taken to have one mean free path λ, which isn't calculated. Correlations that make electrons heavier are left out."], "values": {"plasma_frequency_eV": 5.24, "rms_fermi_velocity_1e5_m_per_s": 7.88, "resistivity_times_mean_free_path_1e-16_ohm_m2": 14.7, "lowest_plasma_frequency_eV": 4.4, "highest_plasma_frequency_eV": 5.62, "resistivity_times_mean_free_path_along_best_axis_1e-16_ohm_m2": 12.7, "resistivity_times_mean_free_path_along_worst_axis_1e-16_ohm_m2": 21.5}, "structure": {"cell": {"a": 4.216, "c": 8.663}, "sites": [["Ca", "1a", 0, 0, 0], ["Ir", "1b", 0, 0, 0.5], ["Al", "2h", 0.5, 0.5, 0.146], ["Al", "4i", 0, 0.5, 0.3397]], "relaxed_in": "r²SCAN", "starting_structure": "a calculated one from the Alexandria database"}, "ground_state": {"method": "r²SCAN", "program": "dft", "energy_above_hull_meV_per_atom": 72, "magnetic_order": "none"}, "notes_on_the_results": {"notes": ["The plasma frequency is 5.62 eV in the ab plane and 4.40 along c, with a root mean square of 5.24. On their own k-mesh, these sums have 0.33 states per eV and atom at the Fermi level.", "The resistivity times λ is 12.7 × 10⁻¹⁶ Ω m² in the ab plane and 21.5 along c, with a harmonic mean of 14.7."]}, "run_times": {"this_property": ["r²SCAN single point with band energies, 2 runs (8 atoms, 294 k-points): 5 s (bands at 60 k-points) and 5 s (bands at 135 k-points) on 4 vCPUs (AMD EPYC).", "r²SCAN single point with band energies, 5 runs (8 atoms, 294 k-points): from 4 s (bands at 320 k-points) to 8 s (bands at 846 k-points) on 16 vCPUs, summing to 24 s.", "BoltzTraP2, band interpolation and Boltzmann transport, 4 runs (8 atoms, 5 bands): from 8 s (60 irreducible k-points) to 12 s (846 irreducible k-points) on 4 vCPUs (Intel Xeon), summing to 37 s.", "Together these used 9.5 vCPU-minutes."]}}